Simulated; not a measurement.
{"title": "an adsorbed RuCl₃ taking Cl from the terrace, and leaving as RuCl₄, on Ru(0001) with 1 Cl on the cell's terrace", "sort": "a metal adatom's uptake of a ligand, and its desorption", "process": "chemical etching, by neutral molecules or atoms in a vacuum, with no ions, light or solvent", "equation": "*RuCl₃ + *Cl → RuCl₄(g)", "notation": "A star marks an atom or group that is bound to the metal, and (g) one molecule in the gas. The adatom is written with every ligand that touches it, whether or not that also touches the terrace.", "surface": "Ru(0001), with one Ru adatom as *RuCl₃, and 1 further Cl on the terrace in each cell (1.0 per nm²). A learned potential relaxed 240 arrangements, and DFT 3 of the lowest that have just those ligands on the adatom, a further Cl near it and a whole terrace. The lowest that kept those ligands and the terrace in DFT began the search for paths. But the energies count from a form that r²SCAN+rVV10 puts about 0.40 eV lower. It came from a later check, which compared the minima that DFT had already met with any new ones that a learned potential proposed and DFT relaxed, with the further Cl at any distance. Another may be lower still.", "series": [{"series": "A metal's adatom takes a ligand from the terrace and desorbs (the element that it takes: Cl; the atoms of that element that it already has: 3; its other ligands, which are O atoms: 0; the atoms of that element on the cell's terrace: 1)", "what_changes": "the metal and its face", "here": "Ru on Ru(0001)"}, {"series": "A metal's adatom takes a ligand from the terrace and desorbs (the metal and its face: Ru on Ru(0001); the atoms of that element that it already has: 3; its other ligands, which are O atoms: 0; the atoms of that element on the cell's terrace: 1)", "what_changes": "the element that it takes", "here": "Cl"}, {"series": "A metal's adatom takes a ligand from the terrace and desorbs (the metal and its face: Ru on Ru(0001); the element that it takes: Cl; its other ligands, which are O atoms: 0; the atoms of that element on the cell's terrace: 1)", "what_changes": "the atoms of that element that it already has", "here": 3}, {"series": "A metal's adatom takes a ligand from the terrace and desorbs (the metal and its face: Ru on Ru(0001); the element that it takes: Cl; the atoms of that element that it already has: 3; its other ligands, which are O atoms: 0)", "what_changes": "the atoms of that element on the cell's terrace", "here": 1}], "method": {"slab": "The slab was cut from the bulk crystal, with 4 atomic layers. The lowest 2 are held at the bulk's places. For this record DFT relaxed all but the 32 held atoms of the slab's 69 (Ru₆₅Cl₄), in a periodic cell of 10.79 by 10.79 Å at 120° (1.01 nm²) that is 22.5 Å high.", "dft": "Plane-wave PAW DFT, with a cutoff of 510 eV (around which the plane waves fade out), a 3×3 mesh of k-points shifted from Γ by 0.5 and 0.5 of a step, Gaussian smearing of 0.2 eV and a dipole correction. Each gas is one molecule in a box, at the same cutoff. Structures were converged on r²SCAN+rVV10's own forces, to 0.03 eV/Å unless a doubt says otherwise, by our optimiser, in which a learned potential only chooses the next point. Each energy is then a single point with a search for lower electronic states, magnetic ones included. The values in rev-vdW-DF2 and RPBE are such single points on r²SCAN+rVV10's structures, and not those methods' own minima or saddles. RPBE has no dispersion term, so can put a state that dispersion binds, as it does a large adsorbed molecule, far too high.", "search": "Paths were searched with the potential PET-MAD (PET-MAD-S 1.6, learned from r²SCAN without spin), with D3(BJ) added. From 2 choices of reacting atoms it relaxed 333 poses with the bonds half made, tried to climb from 48 of them to saddles, and drove the bonds from 30 other starts, and found 32 paths, repeats included. The choices were of these sorts: with Cl pulled along the terrace; with Cl pulled off the terrace. 3 of the lowest paths were then tried in DFT. A path, or another reaction altogether, may exist. Beside those counts, a second search from 40 new starts, with another learned potential, offered DFT no further path.", "zero_point_terms": "They are harmonic, from the vibrations of 9 atoms at and around the reacting bonds, with all the others held.", "warnings": "The optimiser's points go through the program's interface for dynamics, which can warn of a trajectory's energy whenever the search jumps to an unrelated structure. A real change of electronic state at a given structure shows against its single point, and is then listed as a doubt."}, "known_errors": ["This sort of step hasn't been checked against measurements. In a related check of 14 measured bonds of H, O, Cl and I atoms to metals, r²SCAN+rVV10 overbound by a mean 12% (28% in the four with a halogen), where RPBE erred by 5%.", "In 25 such steps whose site and path were searched again, from other seeds and harder, the barrier moved by a mean 0.09 eV (16%). It fell by 0.1 to 0.2 eV in four, and rose by 0.1 to 0.5 eV in six. ", "Energies are electronic ones, extrapolated to no smearing, with no zero-point, thermal or entropy terms and no spin–orbit coupling. They hold for this slab and coverage, and the slab's size wasn't varied for this case.", "The adatom stands for one that a step edge, an ion or earlier etching has supplied, and the cost of making it isn't included. Real metals often etch through a thicker reacted layer, or as dimers and trimers, which weren't calculated."], "doubts": ["The leaving molecule has an open shell, for which semilocal DFT without spin–orbit coupling is less sure. That bears only on the energies to the gas.", "Some of these results are doubtful; see the notes after them."], "reacting_bonds": {"mechanism_searched": "The adatom binds one more Cl, which may also stay bound to the terrace. The path ends at the adsorbed RuCl₄, if that has a minimum, and the desorption is then given only as an energy.", "bonds_to_form": ["Ru65–Cl69"], "bonds_free_to_break_or_stay": ["Ru60–Cl69", "Ru57–Cl69"]}, "outcome": "No path for this step was found, so the barrier is unknown. The search ended thus: “It reacted in another way first.” The product is the lowest that a separate search with the potential found, relaxed by DFT.", "values": [{"quantity": "barrier", "definition": "No path was found.", "eV": null}, {"quantity": "reaction energy", "definition": "The energy of the products apart less that of the surface before the step. It's negative where the step releases energy.", "eV": {"r²SCAN+rVV10": 6.85, "rev-vdW-DF2": 6.46, "RPBE": 4.18}, "agreement": "The slab's 2 methods with dispersion agree on the sign, and span 0.39 eV, or 6% of r²SCAN+rVV10's value. RPBE, without dispersion, has the same sign as r²SCAN+rVV10.", "zero_point_term_to_add_eV": {"r²SCAN+rVV10": -0.02}}, {"quantity": "reaction energy to the lowest adsorbed product found", "definition": "The energy of the lowest adsorbed product of a separate search, to which no path was calculated, less that of the surface before the step. In it the adatom is on 1 terrace atom, and has Cl at 2.37 Å (on 2 terrace atoms), Cl at 2.38 Å (on 1 terrace atom), Cl at 2.38 Å (on 1 terrace atom) and Cl at 2.39 Å (on 2 terrace atoms).", "eV": {"r²SCAN+rVV10": 0.19, "rev-vdW-DF2": 0.12, "RPBE": 0.19}, "agreement": "The slab's 2 methods with dispersion agree on the sign, and span 0.07 eV, or 37% of r²SCAN+rVV10's value. RPBE, without dispersion, has the same sign as r²SCAN+rVV10."}, {"quantity": "desorption energy from the lowest adsorbed product found", "definition": "The energy of the products apart less that of this adsorbed product. No barrier to it was searched for.", "eV": {"r²SCAN+rVV10": 6.67, "rev-vdW-DF2": 6.35, "RPBE": 3.98}, "agreement": "The slab's 2 methods with dispersion agree on the sign, and span 0.32 eV, or 5% of r²SCAN+rVV10's value. RPBE, without dispersion, has the same sign as r²SCAN+rVV10."}], "notes": ["In rev-vdW-DF2 the atoms' moments differ much from r²SCAN+rVV10's in the surface before the step."], "states": {"about": "All of these are r²SCAN+rVV10's, unless a key names another method. An atom's number is its place in the cell, and a bonded neighbour is any atom within about 1.3 times the sum of the covalent radii, which at a saddle can be a mere contact. Energies count from the surface before the step, with any arriving gas far away. Atoms' moments are Hirshfeld's. Where a molecule has no bound empty level, its LUMO is a state of its box. A d band's centre is taken from 10 eV below the Fermi level to 5 eV above. The dipole is the whole cell's, and is positive where its positive end is on top.", "in_order": [{"state": "the surface before the step", "is": "a minimum", "energy_eV": 0.0, "lengths_Å": {"Ru65–Cl69": 5.38, "Ru60–Cl69": 2.47, "Ru57–Cl69": 2.48}, "bonded_neighbours_Å": {"Ru57": "Cl69 2.48, 9 Ru at 2.58 to 2.72", "Ru60": "Cl69 2.47, 9 Ru at 2.57 to 2.75", "Ru65": "Cl67 2.34, Cl66 2.51, Cl68 2.52, Ru55 2.56, Ru50 2.58, Ru51 2.72", "Cl69": "Ru61 2.46, Ru60 2.47, Ru57 2.48"}, "bader_charges_e": {"Ru57": 0.1, "Ru60": 0.09, "Ru65": 0.55, "Cl69": -0.47}, "moments_muB": {"cell": 1.79, "Ru57": 0.0, "Ru60": 0.01, "Ru65": 1.71, "Cl69": 0.0}, "work_function_eV": 4.97, "d_band_centres_from_the_fermi_level_eV": {"Ru57": -1.77, "Ru60": -1.78, "Ru65": -1.56}, "cell's_moment_by_method_muB": {"r²SCAN+rVV10": 1.8, "rev-vdW-DF2": 0.9, "RPBE": 1.1}, "dipole_e_Å": 0.09}, {"state": "the surface after the step", "is": "a minimum", "bonded_neighbours_Å": {"Ru57": "9 Ru at 2.57 to 2.70", "Ru60": "9 Ru at 2.57 to 2.70"}, "bader_charges_e": {"Ru57": -0.06, "Ru60": -0.06}, "work_function_eV": 5.15, "dipole_e_Å": 0.02}, {"state": "the leaving gas", "is": "a molecule of RuCl₄", "lengths_Å": {"Ru65–Cl69": 2.23}, "bonded_neighbours_Å": {"Ru65": "Cl66 2.23, Cl69 2.23, Cl68 2.23, Cl67 2.23", "Cl69": "Ru65 2.23"}, "bader_charges_e": {"Ru65": 1.43, "Cl69": -0.36}, "moments_muB": {"molecule": 4.0, "Ru65": 2.68, "Cl66": 0.33, "Cl67": 0.33, "Cl68": 0.33}, "homo_lumo_gap_eV": {"r²SCAN+rVV10": 1.31}}]}, "structures": {"about": "Positions in Å of the reacting groups and the atoms that hold them, with the vacuum along +z. The minima and saddles are r²SCAN+rVV10's. The slab is periodic in its plane, so two bonded atoms may be printed a cell apart.", "the surface before the step": "Ru50 -0.01 3.15 12.29; Ru51 -1.30 5.42 12.26; Ru54 2.70 3.11 12.36; Ru55 1.32 5.44 12.28; Ru56 -0.04 7.78 12.34; Ru57 1.34 10.13 12.32; Ru60 2.71 7.79 12.31; Ru61 -1.34 0.76 12.31; Ru62 -2.72 3.15 12.33; Ru65 0.15 4.61 14.41; Cl66 -0.43 7.04 14.61; Cl67 2.15 3.42 14.71; Cl68 -2.30 4.05 14.54; Cl69 2.71 9.34 14.23", "the surface after the step": "Ru50 10.79 3.12 12.30; Ru51 4.04 -3.89 12.30; Ru54 2.69 3.12 12.30; Ru55 6.74 -3.89 12.30; Ru56 5.39 -1.56 12.30; Ru57 6.74 0.78 12.30; Ru60 8.09 -1.56 12.30; Ru61 9.44 0.78 12.30; Ru62 8.09 3.11 12.30"}, "notes_on_the_results": {"doubts": ["Another form of this site rearranged as DFT relaxed it, and ended 1.16 eV below the one from which the first paths were sought.", "The relaxation of the leaving gas ran out of steps, with a largest force of 0.04 eV/Å."]}, "run_times": ["search for an adatom's site with the learned potential PET-MAD and D3(BJ), 2 runs (69 atoms): 624 to 670 s each on 16 vCPUs (AMD EPYC).", "r²SCAN+rVV10 relaxation, with the learned potential PET-MAD choosing the steps, 10 runs (64 to 69 atoms): 81 to 1,861 s each on 16 vCPUs (AMD EPYC, AMD EPYC 9755, Intel Xeon, Intel Xeon 6975P-C).", "r²SCAN+rVV10 single point, with a search for lower electronic states, 10 runs (64 to 69 atoms): 585 to 1,293 s each on 16 vCPUs (AMD EPYC, AMD EPYC 9755, Intel Xeon, Intel Xeon 6975P-C).", "r²SCAN+rVV10 relaxations of a molecule in the DFT code, from several shapes and spins (5 atoms): 979 s on 8 vCPUs (AMD EPYC).", "search for the step's paths with the learned potential PET-MAD and D3(BJ), 2 runs (69 atoms): 614 to 2,675 s each on 16 vCPUs (AMD EPYC, Intel Xeon).", "starts for a second search with the learned potential PET-MAD and D3(BJ), 2 runs (69 atoms): 412 to 443 s each on 8 vCPUs (AMD EPYC).", "searches for saddles and their ends with a learned potential, and not DFT, 2 runs (69 atoms): 43 to 83 s each on one shared H100.", "r²SCAN+rVV10 search for saddles and their ends in the DFT code, with the learned potential PET-MAD choosing the steps, 2 runs (69 atoms): 3,295 to 3,953 s each on 16 vCPUs (AMD EPYC).", "search for the lowest product with the learned potential PET-MAD and D3(BJ) (69 atoms): 85 s on 16 vCPUs (Intel Xeon).", "r²SCAN+rVV10 relaxation of a molecule in the DFT code, with the learned potential PET-MAD choosing the steps, 3 runs (5 atoms): 193 to 207 s each on 8 vCPUs (AMD EPYC).", "r²SCAN+rVV10 single point of a molecule in the DFT code, with a search for lower electronic states, 2 runs (5 atoms): 45 to 140 s each on 8 vCPUs (AMD EPYC).", "rev-vdW-DF2 single point of a molecule in the DFT code, with a search for lower electronic states (5 atoms): 43 s on 8 vCPUs (AMD EPYC).", "RPBE single point of a molecule in the DFT code, with a search for lower electronic states (5 atoms): 22 s on 8 vCPUs (AMD EPYC).", "rev-vdW-DF2 single point, with a search for lower electronic states, 3 runs (64 to 69 atoms): 286 to 426 s each on 16 vCPUs (AMD EPYC, AMD EPYC 9755).", "RPBE single point, with a search for lower electronic states, 3 runs (64 to 69 atoms): 284 to 496 s each on 16 vCPUs (AMD EPYC, AMD EPYC 9755).", "r²SCAN+rVV10 force constants by finite differences in the DFT code, 2 runs (64 to 69 atoms): 705 to 5,385 s each on 16 vCPUs (AMD EPYC 9755, Intel Xeon).", "r²SCAN+rVV10 force constants by finite differences in the DFT code (5 atoms): 227 s on 8 vCPUs (AMD EPYC)."]}